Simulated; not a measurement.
{"formula": "YRh2Ga2", "space_group": "I4/mmm", "property": "relaxed structure and formation energy", "method": {"name": "r²SCAN", "program": "dft", "known_error": "On alloys and other crystals with few anions or none in our tests, it missed measured formation enthalpies by 0.05 eV per atom and volumes by 1.5% on average. Its competing phases and elements may have used any of our builds. Put on one zero, their energies agreed within 0.13 meV per atom in nine of ten, but about one magnetic run in fifty ended in another state."}, "notes": ["A learned potential took the relaxation's first steps, and DFT finished it. No distortion of lower symmetry was looked for, except any that an order of spins or orbitals brings, so the crystal may be unstable against one.", "The hull is built from a list of measured and predicted phases of these elements, in the same method. Most of those were relaxed by a learned potential and then loosely by DFT, which in a few left the potential's cell as it was.", "In our tests the cohesive energies of 22 transition metals missed by 0.4 eV per atom on average, and a compound carries its elements' errors in proportion.", "The states at the Fermi level are averaged over about 0.1 eV.", "The formation energy is relative to hcp Y (ferromagnetic in r²SCAN, unlike the real metal; the moments lower that metal by about 40 meV per Y atom), fcc Rh and α-Ga."], "caution": "Some of these results are doubtful; see the notes after them.", "structure": {"cell": {"a": 4.218, "c": 9.909}, "sites": [["Y", "2a", 0, 0, 0], ["Rh", "4d", 0, 0.5, 0.25], ["Ga", "4e", 0, 0, 0.3736]], "relaxed_in": "r²SCAN", "before_relaxation": {"source": "a calculated one from the Alexandria database", "space_group": "I4/mmm", "cell": {"a": 4.239, "c": 10.04}, "sites": [["Y", "2a", 0, 0, 0], ["Rh", "4d", 0, 0.5, 0.25], ["Ga", "4e", 0, 0, 0.3749]]}}, "values": {"formation_energy_eV_per_atom": -0.882, "energy_above_hull_meV_per_atom": 4, "cohesive_energy_eV_per_atom": 5.02, "band_gap_eV": 0.0, "states_at_fermi_level_per_eV_per_atom": 0.43, "unenhanced_sommerfeld_coefficient_mJ_per_K2_per_mol_of_atoms": 1.01, "density_g_per_cm3": 8.18, "volume_Å3_per_atom": 17.63, "magnetic_order": "none", "dimensions_of_bonding": 3, "is_polar": false, "nearest_neighbours_Å": {"Rh–Ga": 2.44, "Y–Ga": 3.23}, "neighbours": {"Y": "8 Ga at 3.23 Å and 8 Rh at 3.25 Å", "Rh": "4 Ga at 2.44 Å, 4 Rh at 2.98 Å and 4 Y at 3.25 Å [distorted cuboctahedron]", "Ga": "4 Rh at 2.44 Å, 1 Ga at 2.50 Å and 4 Y at 3.23 Å"}, "lowest_mixture_of_other_formulas": [{"formula": "Y2Rh4Ga3", "space_group": "Cmce", "share_of_atoms": 0.6, "formation_energy_eV_per_atom": -0.909, "structure_is_from": "OQMD"}, {"formula": "Y2Rh3Ga5", "space_group": "Ibam", "share_of_atoms": 0.333, "formation_energy_eV_per_atom": -0.876, "structure_is_from": "OQMD"}, {"formula": "RhGa", "space_group": "Pm-3m", "share_of_atoms": 0.067, "formation_energy_eV_per_atom": -0.727, "structure_is_from": "the Materials Project"}], "energy_above_that_mixture_meV_per_atom": 4}, "notes_on_the_results": {"notes": ["Learned potentials relaxed some other structures of this formula and put them higher, and DFT didn't calculate them, so one may still be lower. The nearest is in space group P4/nmm, and is estimated to lie about 15 meV per atom higher.", "The relaxed crystal is itself among the listed phases, one from Alexandria.", "No lower state came from starting with parallel or opposed spins."]}, "run_times": {"relaxation_and_ground_state": ["The learned potential PET-MAD, first guess at the structure, which DFT may not use (5 atoms): 12 s on 4 vCPUs (AMD EPYC).", "r²SCAN single point, 11 runs: from 5 s (5 atoms, 400 k-points, light settings) to 20 s (10 atoms, 216 k-points, spin-polarised, light settings) on 4 vCPUs, summing to 92 s.", "r²SCAN single point (10 atoms, 256 k-points, spin-polarised, light settings): 12 s on 16 vCPUs (AMD EPYC).", "r²SCAN relaxation (5 atoms, 432 k-points, 5 steps): 10 s on 4 vCPUs (AMD EPYC).", "r²SCAN single point with band energies (5 atoms, 512 k-points, bands at 210 k-points): 22 s on 4 vCPUs (Intel Xeon).", "Together these used 12 vCPU-minutes."]}}